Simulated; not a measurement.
{"formula": "Ba2IrF8", "space_group": "C2/m", "property": "lattice thermal conductivity", "of": {"temperature_K": 300}, "method": {"name": "harmonic phonons by finite displacements in r²SCAN", "program": "Our DFT code for the forces and phonopy 4.13 for the interpolation, with our own scripts for the force constants and sums", "known_error": "In our tests of r²SCAN, 11 of 136 crystals with a measured structure had an imaginary mode, and in 7 crystals whose lowest mode was at 20i to 73i cm⁻¹, VASP's lay within 9 cm⁻¹ of it."}, "notes": ["Its magnetic state has less symmetry than its space group, as has any distortion that comes with it, which can split modes, and where it makes two kinds of one named point, the softer is listed.", "Wavevectors q are in the reciprocal axes of the conventional cell.", "The values leave out spin–orbit coupling.", "The remaining notes are on the crystal's structure and ground state.", "The magnetic orders were compared without spin–orbit coupling, which is strong on Ir, and can change which is lowest.", "r²SCAN can choose the wrong magnetic order, or give one to a crystal that really has none."], "caution": "Some of these results are doubtful; see the notes after them.", "values": {"conductivity_W_per_m_K": null}, "structure": {"cell": {"a": 10.709, "b": 8.011, "c": 4.929, "beta": 109.76}, "sites": [["Ba", "4i", 0.3355, 0, 0.6393], ["Ir", "2a", 0, 0, 0], ["F", "4i", 0.1099, 0, 0.765], ["F", "4i", 0.411, 0, 0.1932], ["F", "8j", 0.1195, 0.1693, 0.2427]], "relaxed_in": "r²SCAN", "starting_structure": "a calculated one from the Alexandria database"}, "ground_state": {"method": "r²SCAN", "program": "our DFT code", "energy_above_hull_meV_per_atom": 49, "magnetic_order": "antiferromagnetic"}, "notes_on_the_results": {"notes": ["No conductivity was calculated, since the Boltzmann equation needs every phonon to be real.", "There are imaginary modes at 8 of the 8 wavevectors that were calculated. The lowest calculated mode is 646i cm⁻¹ at the zone-boundary point q = (1, 0, 0). It has 100% of its kinetic energy on F. F moves furthest. So the crystal, as calculated, would distort at 0 K.", "In a magnet with a gap, an imaginary mode of over half the spectrum's highest frequency may mean that the electrons' calculated state is itself unstable, or nearly so, to another order of charges or orbitals. Its size may then be far off, and it needn't show that the real crystal distorts.", "The remaining notes are on the crystal's structure and ground state.", "Without a U, the gap in r²SCAN of a compound with moments on an open d shell can be several times too narrow."]}, "run_times": {"this_property": ["Our DFT code, r²SCAN single point, 163 runs (spin-polarised): from 45 s (22 atoms, 180 k-points) to 3.7 min (44 atoms, 90 k-points) on 16 vCPUs (AMD EPYC), summing to 6.1 h.", "Our DFT code, PBEsol+U single point, 3 runs (22 atoms, spin-polarised): from 10 s (36 k-points) to 28 s (120 k-points) on 16 vCPUs (AMD EPYC), summing to 48 s.", "Our DFT code, PBEsol+U single point, 2 runs (22 atoms, 12 k-points, spin-polarised, light settings): 12 s each on 4 vCPUs (AMD EPYC).", "Our DFT code, PBEsol+U search for the lowest filling of the orbitals, 2 runs (22 atoms, 8 k-points, spin-polarised, light settings): 14 to 64 s each on 4 vCPUs (AMD EPYC).", "Our DFT code, PBEsol+U relaxation (22 atoms, 36 k-points, spin-polarised, 14 steps): 36 s on 16 vCPUs (AMD EPYC).", "Our DFT code, PBEsol+U single point with band energies, 2 runs (22 atoms, 120 k-points, spin-polarised): 33 s (bands at 55 k-points) and 43 s (bands at 105 k-points) on 16 vCPUs (AMD EPYC).", "Our DFT code, PBEsol+U DFPT permittivity and Born charges with their ground state (22 atoms, 72 k-points, further k-points of its own for the field's response, spin-polarised): 5.6 min on 16 vCPUs (AMD EPYC).", "phonopy, phonon spectrum and thermal properties from given force constants (11 atoms): 6 s on 4 vCPUs (AMD EPYC).", "phonopy, phonon density of states from given force constants (11 atoms): 4 s on 4 vCPUs (AMD EPYC).", "Together these used 100 vCPU-hours."]}}